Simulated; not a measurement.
{"formula": "Ga2UBr6", "space_group": "P2_1/c", "property": "electric field gradients and quadrupole couplings", "method": {"name": "r²SCAN+U (U = 1 eV on uranium)", "program": "dft", "known_error": "In our tests on 74 crystals, none a known magnet or with a U, 83 quadrupole couplings lay typically 10% from the measured ones, but small ones can be far off, and in four salts with nearly degenerate d orbitals Fe's Mössbauer splittings were mostly 1.6 to 3 times too large."}, "notes": ["The gradients are for atoms at rest. Vzz is the tensor's principal value of largest size. A coupling is the size of eQVzz/h, for the isotope's tabulated quadrupole moment Q (Stone, IAEA, INDC(NDS)-0833, 2021). A site's number counts its element's sites in the structure's order.", "Spin–orbit coupling is left out, which can move the gradients at and beside U. In our tests it moved some heavy elements' by next to nothing, and Bi's in Bi₂Se₃ by over half.", "The gradients are those of the magnetic state, whose order, uneven filling of the orbitals or slight distortion can give a site a gradient or an asymmetry that the structure's symmetry forbids. Where it makes a site's atoms differ, the largest is given. An NQR line leaves out the hyperfine field of that order, which would split it.", "The remaining notes are on the crystal's structure and ground state.", "The ground state's moments on uranium are the spins alone, without the orbital moments that spin–orbit coupling brings. The real moments on uranium, and their order, may be quite different, or they may vanish.", "In our tests on UO₂, CeO₂ and CeF₃, the gap in r²SCAN+U was about 1 to 3 eV too narrow (against the measured gaps in Chen and Kaltsoyannis, J. Phys. Chem. C 126, 11426, 2022; Lukens et al., Chemical Science, 2023; and Itoh et al., Journal of Luminescence, 2009).", "r²SCAN+U can choose the wrong magnetic order, or give one to a crystal that really has none."], "caution": "Some of these results are doubtful; see the notes after them.", "structure": {"cell": {"a": 7.418, "b": 7.968, "c": 12.464, "beta": 121.41}, "sites": [["Ga", "4e", 0.3308, 0.1127, 0.8021], ["U", "2a", 0, 0, 0], ["Br", "4e", 0.1023, 0.0378, 0.2469], ["Br", "4e", 0.2379, 0.7086, 0.0676], ["Br", "4e", 0.3665, 0.1792, 0.0479]], "relaxed_in": "r²SCAN+U (U = 1 eV on uranium)", "starting_structure": "a calculated one from the Alexandria database"}, "values": {"sites": {"Ga": {"Vzz_1e21_V_per_m2": -0.51, "asymmetry": 0.61, "isotope": "69Ga", "quadrupole_coupling_size_MHz": 2.12, "highest_NQR_line_MHz": 1.12}, "U": {"Vzz_1e21_V_per_m2": null}, "Br1": {"Vzz_1e21_V_per_m2": -10.0, "asymmetry": 0.14, "Vzz_axis": "at 87° to its shortest bond (to U)", "isotope": "79Br", "quadrupole_coupling_size_MHz": 75.0, "highest_NQR_line_MHz": 37.6}, "Br2": {"Vzz_1e21_V_per_m2": -10.1, "asymmetry": 0.41, "Vzz_axis": "at 84° to its shortest bond (to U)", "isotope": "79Br", "quadrupole_coupling_size_MHz": 75.4, "highest_NQR_line_MHz": 38.7}, "Br3": {"Vzz_1e21_V_per_m2": -4.73, "asymmetry": 0.89, "Vzz_axis": "at 79° to its shortest bond (to U)", "isotope": "79Br", "quadrupole_coupling_size_MHz": 35.3, "highest_NQR_line_MHz": 19.9}}}, "ground_state": {"method": "r²SCAN+U", "program": "dft", "energy_above_hull_meV_per_atom": 98, "magnetic_order": "ferromagnetic", "kind_of_order_is_decided_in_this_method": false}, "notes_on_the_results": {"notes": ["In 10²¹ V/m², Vzz comes out as +3.16 (asymmetry 0.75) at U. That isn't given as a value, since the f shell may be partly filled, and this calculation can't be relied on for which of its orbitals are filled.", "By Löwdin's projections, Br1's p orbital along the axis of Vzz holds 1.83 electrons, and the two across it 1.71 each on average; Br2's p orbital along the axis of Vzz holds 1.83 electrons, and the two across it 1.72 each on average; Br3's p orbital along the axis of Vzz holds 1.79 electrons, and the two across it 1.73 each on average. These counts move charge from anions to cations, so they compare only between sites with like neighbours, and to about 0.03 electron. In our tests an imbalance of under 0.2 electron followed the gradient poorly.", "Where the asymmetry is near 1, Vzz's sign and axis say little.", "The remaining notes are on the crystal's structure and ground state.", "The magnetic order is undecided, since the lowest states are too close to rank with confidence. The spins lie 7.4 Å or more apart and hardly couple, so they would be paramagnetic at all but the lowest temperatures.", "The gap depends on the order: in r²SCAN+U and on the same k-points, another state, with opposed spins and no net moment, has a gap that is 0.06 eV wider.", "The electrons with a U may settle in several states, and this is the lowest that a search found in this cell."]}, "run_times": {"this_property": ["r²SCAN+U single point with electric field gradients (18 atoms, 72 k-points, spin-polarised): 28 s on 16 vCPUs (AMD EPYC).", "r²SCAN+U single point (18 atoms, 72 k-points, spin-polarised): 94 s on 16 vCPUs (Intel Xeon).", "Together these used 33 vCPU-minutes."]}}